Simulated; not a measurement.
{"formula": "Sc2RhSn", "space_group": "P4/mmm", "property": "orbital make-up of the electronic states", "method": {"name": "r²SCAN, with Löwdin's projections of the states", "program": "our DFT code", "known_error": "In our tests on 61 crystals, our DFT code and VASP agreed within 0.05 eV on a centre and 1 point on a share nine times in ten, but another choice of orbitals often changes a share by 10 to 60% of itself, and typically moves a centre by 0.1 eV, or by 0.3 for an early metal's d and 0.7 for a metal's p."}, "notes": ["Our DFT code projects the states on free atoms' orbitals, made orthogonal by Löwdin's method, and our own script averages over energy, so counts and shares are approximate.", "A shell's centre is the mean energy of the middle 80% of its filled states, over all its element's atoms, and its marks are the means around their 10% and 90% points. Its count includes its share of the bonds, so a formally empty shell has one too.", "Energies are from the Fermi level, and states are counted down to −12 eV, or −17 for Sc 3d, Sn 5s and Sn 5p. A shell may have gaps between its marks, so its centre is a mean and needn't be a level. Weight in a distant band can pull a mark far out, and the centre too.", "Densities of states are of both spins, and are converged to about 5%, except beside narrow peaks and in dips. Those at the Fermi level are averaged over about 0.1 eV, so beside a steep edge they take in its tail.", "The rest of the states lies in shells that aren't named, such as most elements' outer s, or in no orbital, as between the atoms. Most metals' empty p shells aren't projected on, so their neighbours' counts and shares take in part of that weight.", "The d shell of Sc is wide enough to take in part of the neighbours' states, so its weight in the filled states and at the Fermi level can be too high.", "These states are calculated without spin–orbit coupling, which would split Sn 5p."], "structure": {"cell": {"a": 3.2, "c": 7.665}, "sites": [["Sc", "2g", 0, 0, 0.2129], ["Rh", "1c", 0.5, 0.5, 0], ["Sn", "1d", 0.5, 0.5, 0.5]], "relaxed_in": "r²SCAN", "starting_structure": "a calculated one from the Alexandria database"}, "values": {"filled_shells": {"Sc 3d": {"electrons_per_atom": 1.8, "centre_eV": -2.4, "lower_mark_eV": -4.7, "upper_mark_eV": -0.4}, "Rh 4d": {"electrons_per_atom": 8.4, "centre_eV": -3.01, "lower_mark_eV": -4.0, "upper_mark_eV": -1.8}, "Sn 5s": {"electrons_per_atom": 1.4, "centre_eV": -7.81, "lower_mark_eV": -10.1, "upper_mark_eV": -3.1}, "Sn 5p": {"electrons_per_atom": 3.0, "centre_eV": -3.16, "lower_mark_eV": -6.7, "upper_mark_eV": -0.9}}, "states_at_the_fermi_level_per_eV_per_atom": 0.5, "mean_states_per_eV_per_atom_in_ranges_from_the_fermi_level": {"−1.5 to 0 eV": 0.42, "−0.3 to 0 eV": 0.47, "0 to 0.3 eV": 0.6, "0 to 1.5 eV": 1.1}, "shares_at_the_fermi_level_percent": {"Sc 3d": 60, "Rh 4d": 18, "Sn 5p": 10, "Sn 5s": 2, "the rest": 10}, "states_at_the_fermi_level_per_eV_per_atom_of_its_element": {"Sc 3d": 0.6, "Rh 4d": 0.36, "Sn 5s": 0.033, "Sn 5p": 0.21}}, "ground_state": {"method": "r²SCAN", "program": "our DFT code", "energy_above_hull_meV_per_atom": 96, "magnetic_order": "none"}, "notes_on_the_results": {"notes": ["Within 1.5 eV of the Fermi level the density of states, per eV and atom and averaged over about 0.1 eV, is highest (1.47) at +0.75 eV. Within 1.5 eV of the Fermi level it is lowest (0.27) at −0.75 eV."]}, "run_times": {"this_property": ["Our DFT code, r²SCAN single point with density of states (4 atoms, 605 k-points, 3,600-point k-mesh for the density of states): 22 s on 4 vCPUs (Intel Xeon)."]}}